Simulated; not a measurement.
{"material": "amorphous Zr₆₃Si₂₉Ti₈ oxide", "family": "optical oxide films and glasses", "design": {"base": "Zr", "second": "Ti", "second_percent": 8, "third": "Si", "third_percent": 29, "fourth": null, "fourth_percent": 0}, "nominal_atomic_percent": {"O": 66.67, "Si": 9.67, "Ti": 2.67, "Zr": 21.0}, "method": "The learned potential PET-MAD-S 1.6 cooled 6 melts of about 100 atoms (starting temperature 3700 to 4200 K) at 82 to 93 K/ps, with its pressure corrected to DFT's, to 45% of their starting temperature, and then to 300 K in a few ps. r²SCAN+rVV10 then relaxed each glass's atoms and volume at 0 K. Springs kept the hot anions from pairing. So fast a quench leaves more disorder than a real glass has, and the composition may really crystallise or unmix. VASP then calculated the cells in r²SCAN+rVV10 at one k-point, without spin. A cell counts as relaxed if no force is over 0.15 eV/Å. A learned potential proposes how the ions follow a strain or a field, and directions in which it slides are pinned. That can leave one cell's modulus a fifth too high. The moduli are Voigt's averages, an upper bound. Neighbours are counted within 1.32 times the cation's usual distance to its three nearest anions, and their means are over the cations. The mean bond length averages each kind of bond's median. The formation energy is from the elements' crystals and molecules, whose runs had their own cutoff and k-meshes, with no correction. The electrons' responses are plain r²SCAN's. The spectrum is of independent electrons on a finer mesh, with the empty bands raised by HSE06's shift. Tauc's line is fitted where α is 30,000 to 200,000 per cm, and no gap is given where it ends well below the cells' lowest transitions. The index is at 633 nm, from ε∞ in a finite field, with that spectrum's dispersion.", "check_against_measurements": {"summary": "Against measurements on dense films and bulk glasses of oxides and oxynitrides, this method's mean error, and its root-mean-square error in a change, were: density 1% low and 5% (45 cases); Young's modulus 18% low and 21% (29 cases); index 1% high and 3% (34 cases); dielectric constant κ 3% low and 37% (76 cases); Tauc gap 13% low and 23% (31 cases, and 1 with no value). Over amorphous materials of all sorts, they were 1% high and 2% for 50 bond lengths, and 1% high and 13% for 53 coordination numbers. No formation energy or thermal conductivity was compared.", "properties": {"density": {"bar": "met", "least_change_taken_as_resolved": "12%"}, "Young's modulus": {"bar": "missed, with an error in a change of 21% (23% among films), against a bar of 11% and 64% for predicting no change", "least_change_taken_as_resolved": "26%"}, "refractive index": {"bar": "missed, with an error in a change of 4.1% among films, against a bar of 3.5% and 19% for predicting no change", "least_change_taken_as_resolved": "7%"}, "dielectric constant κ": {"bar": "missed, with an error in a change of 37% (45% among films), against a bar of 15% and 90% for predicting no change", "least_change_taken_as_resolved": "57%"}, "Tauc gap": {"bar": "missed, with an error in a change of 23%, against a bar of 9% and 39% for predicting no change", "least_change_taken_as_resolved": "26%"}, "mean bond length": {"bar": "missed, with an error in a change of 2.7% among films, against a bar of 2% and 22% for predicting no change", "least_change_taken_as_resolved": "4%"}, "mean coordination number": {"bar": "missed, with an error in a change of 13% (15% among films), against a bar of 10% and 69% for predicting no change", "least_change_taken_as_resolved": "17%"}}}, "known_limit": "In the comparison with measurements, five of nine films with much La or Zr had a calculated κ of 1.6 to 1.8 times the measured one, though two of LaLuO₃ had a third too little. So a rise in κ that comes from adding either may not be real.", "density_g_per_cm3": {"mean": 4.418, "standard_error": 0.033, "cells": 6}, "youngs_modulus_gpa": {"mean": 105.58, "standard_error": 2.824, "cells": 6}, "refractive_index": {"mean": 1.996, "standard_error": 0.01, "cells": 4}, "static_dielectric_constant": {"mean": 15.874, "standard_error": 0.771, "cells": 4}, "tauc_gap_ev": {"mean": 4.688, "standard_error": 0.109, "cells": 4}, "mean_coordination": {"mean": 5.575, "standard_error": 0.047, "cells": 6}, "mean_bond_length_angstrom": {"mean": 2.009, "standard_error": 0.006, "cells": 6}, "formation_energy_ev_per_atom": {"mean": -3.397, "standard_error": 0.004, "cells": 6}, "reuss_lower_bound_on_youngs_modulus_gpa": 93.67, "neighbours": {"O": {"Si": {"number": 0.588, "median_distance_angstrom": 1.632}, "Ti": {"number": 0.202, "median_distance_angstrom": 1.896}, "Zr": {"number": 1.998, "median_distance_angstrom": 2.131}}, "Si": {"O": {"number": 4.052, "median_distance_angstrom": 1.632}}, "Ti": {"O": {"number": 5.062, "median_distance_angstrom": 1.896}}, "Zr": {"O": {"number": 6.341, "median_distance_angstrom": 2.131}}}, "spectrum": {"note": "Near and below the gap it includes the defect states that so fast a quench leaves.", "photon_energy_ev": [3.7, 4.2, 4.7, 5.2, 5.7, 6.2, 6.7, 7.2, 7.7], "epsilon_2": [0.0, 0.0, 0.009, 0.216, 0.799, 1.6, 2.774, 3.744, 4.256]}, "notes_on_the_results": {"remarks": ["HSE06's highest filled and lowest empty levels at Γ, which may be a defect's, lie 4.93, 4.93, 4.78, 4.70 eV apart in the cells. It puts the six levels on each side of the gap 1.23 eV further apart, on average, than r²SCAN does.", "Tauc's line is fitted to the cells' mean r²SCAN spectrum of independent electrons, raised by that much, where α is 30,000 to 200,000 cm⁻¹. α first reaches 10,000 cm⁻¹ at 5.05 eV and 100,000 cm⁻¹ at 5.75 eV.", "The cells' own indices are 2.021, 1.994, 1.994, 1.972, and those cells' mean density is 4.398 g/cm³."]}, "run_times": ["melt and quench on the learned potential PET-MAD-S 1.6 (with VASP's single points, to correct its pressure), 6 runs (99 to 102 atoms): 7,340 to 8,301 s each on 4 vCPUs (AMD EPYC).", "r²SCAN+rVV10 relaxation in VASP, 6 runs (99 to 102 atoms): 420 to 1,810 s each on 16 vCPUs (AMD EPYC, Intel Xeon).", "r²SCAN response to a field in VASP, 4 runs (99 to 102 atoms): 1,291 to 2,458 s each on 16 vCPUs (AMD EPYC, Intel Xeon).", "r²SCAN+rVV10 force constants in VASP, 4 runs (99 to 102 atoms): 514 to 692 s each on 16 vCPUs (AMD EPYC, Intel Xeon).", "r²SCAN+rVV10 elastic constants in VASP, 6 runs (99 to 102 atoms): 1,126 to 1,394 s each on 16 vCPUs (AMD EPYC, Intel Xeon).", "HSE06 levels in VASP, 4 runs (99 to 102 atoms): 257 to 290 s each on 16 vCPUs (AMD EPYC).", "r²SCAN optical spectrum in VASP, 4 runs (99 to 102 atoms): 538 to 1,188 s each on 16 vCPUs (AMD EPYC, Intel Xeon)."]}